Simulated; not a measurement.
{"material": "amorphous Al₀.₆La₀.₄O₁.₅ on 4H-SiC", "family": "amorphous insulators on GaN and silicon carbide", "design": {"channel": "4H-SiC", "host": "Al", "guest": "La", "share": 0.4, "nitrogen": 0}, "what": "one periodic stack of amorphous Al₀.₆La₀.₄O₁.₅ and 4H-SiC(0001), with two interfaces", "formula": "Al24La16C120H24O72Si120", "method": "Quenched from the melt with the learned potential PET-MAD, and partly relaxed in r²SCAN with the channel's inner planes held. The barriers use this stack's line-up, HSE06 edges for the channel, and dielectric-dependent PBE0 edges for the vibrating glass. The channel is two mirrored halves, whose backs are capped with hydrogen and face each other across a gap.", "check_against_measurements": {"summary": "Barriers for holes were compared with 18 photoemission values from three groups, mostly of simple oxides on GaN. A change of insulator within one group's values was 0.63 eV off, against 1.03 eV for predicting no change, but among the metal oxides alone it was hardly better than predicting no change. Barriers for electrons failed the same check (1.6 eV off, no better than no change), and oxynitrides, the interface's own dipole and the other properties are unchecked.", "properties": {"barrier for holes": {"bar": "missed, with an error in a change of 0.63 eV, where 0.5 was allowed and predicting no change gives 1.03", "least_change_taken_as_resolved": "0.65 eV"}}, "failed": {"barrier for electrons": "an error in a change of 1.63 eV, against a bar of 0.50 and 1.60 for predicting no change"}}, "known_limit": "Against 12 measured cases on GaN and SiC, ten of this method's conduction edges were within about 0.8 eV, as often high as low. MgO's was about 3 eV too low, and that of an oxide of Al and Ti 1.5 eV too high. So a change in the barrier for electrons between insulators was no better than predicting none.", "caveats": ["By our own rule, a cell is partly crystallised if its cations' strongest Bragg peak is over half a perfect crystal's. Glassy ones have 0.15 to 0.4 of it, and some lie between.", "The hybrid's gaps of these glasses can miss those of real films by about 2 eV either way. Silica's is 9.9 eV against a measured 8.9 (Afanas'ev and Stesmans, 2000), and MgO's barriers on GaN are 2.3 eV for holes and 0.1 for electrons, against a measured 1.2 and 2.8 (Supardan and colleagues, 2019)."], "against_photoemission": "This very pair wasn't compared. In the check's Al₂O₃ on 4H-SiC, the insulator's conduction edge over the channel's valence edge is 0.82 eV below one group's measured value, and the barrier for holes is 0.71 eV above one group's measured value. This design may miss by another amount.", "quench_ps": 13.8, "partly_crystallised": false, "strongest_bragg_peak_of_the_cations": 0.244, "barriers_ev": {"electrons": 0.613, "holes": 2.578}, "r2scan_gap_at_one_k_point_ev": 2.958, "largest_force_left_ev_angstrom": 0.079, "structure_from_learned_potential": {"lattice_angstrom": [[9.228, 5.328, 0.0], [-9.228, 5.328, 0.0], [0.0, 0.0, 45.716]], "sites_fractional": [["Si", 0.9969, 0.498, 0.5992], ["Si", 0.1681, 0.8349, 0.6021], ["Si", 0.0004, 0.0004, 0.6002], ["Si", 0.1632, 0.3332, 0.5981], ["Si", 0.3335, 0.6666, 0.6003], ["Si", 0.3335, 0.1677, 0.6018], ["Si", 0.4971, 0.4975, 0.5999], ["Si", 0.6663, 0.8351, 0.5985], ["Si", 0.4973, 0.9996, 0.5985], ["Si", 0.6649, 0.3313, 0.5995], ["Si", 0.8315, 0.6662, 0.5984], ["Si", 0.8301, 0.1625, 0.5985], ["C", 0.1657, 0.6664, 0.5872], ["C", 0.331, 0.001, 0.5866], ["C", 0.1673, 0.1673, 0.5865], ["C", 0.3323, 0.4996, 0.5863], ["C", 0.4985, 0.8329, 0.5851], ["C", 0.4983, 0.3322, 0.586], ["C", 0.6638, 0.6659, 0.586], ["C", 0.8336, 0.9987, 0.5853], ["C", 0.665, 0.1656, 0.5858], ["C", 0.8319, 0.4991, 0.5854], ["C", 0.0007, 0.8331, 0.5867], ["C", 0.9966, 0.3319, 0.585], ["Si", 0.1666, 0.667, 0.5451], ["Si", 0.3324, 0.0002, 0.5449], ["Si", 0.1671, 0.1666, 0.5448], ["Si", 0.3334, 0.5001, 0.5445], ["Si", 0.4995, 0.8332, 0.5442], ["Si", 0.4992, 0.3327, 0.5447], ["Si", 0.6659, 0.6663, 0.5443], ["Si", 0.8335, 0.9997, 0.5442], ["Si", 0.6662, 0.1666, 0.5443], ["Si", 0.8331, 0.4998, 0.5442], ["Si", 0.0006, 0.8334, 0.5449], ["Si", 0.9993, 0.3332, 0.544], ["C", 0.1667, 0.5, 0.5307], ["C", 0.3333, 0.8333, 0.5307], ["C", 0.1667, 1.0, 0.5307], ["C", 0.3333, 0.3333, 0.5307], ["C", 0.5, 0.6667, 0.5307], ["C", 0.5, 0.1667, 0.5307], ["C", 0.6667, 0.5, 0.5307], ["C", 0.8333, 0.8333, 0.5307], ["C", 0.6667, 1.0, 0.5307], ["C", 0.8333, 0.3333, 0.5307], ["C", 0.0, 0.6667, 0.5307], ["C", 0.0, 0.1667, 0.5307], ["Si", 0.1667, 0.5, 0.4893], ["Si", 0.3333, 0.8333, 0.4893], ["Si", 0.1667, 1.0, 0.4893], ["Si", 0.3333, 0.3333, 0.4893], ["Si", 0.5, 0.6667, 0.4893], ["Si", 0.5, 0.1667, 0.4893], ["Si", 0.6667, 0.5, 0.4893], ["Si", 0.8333, 0.8333, 0.4893], ["Si", 0.6667, 1.0, 0.4893], ["Si", 0.8333, 0.3333, 0.4893], ["Si", 0.0, 0.6667, 0.4893], ["Si", 0.0, 0.1667, 0.4893], ["C", 0.1667, 0.6667, 0.4755], ["C", 0.3333, 0.0, 0.4755], ["C", 0.1667, 0.1667, 0.4755], ["C", 0.3333, 0.5, 0.4755], ["C", 0.5, 0.8333, 0.4755], ["C", 0.5, 0.3333, 0.4755], ["C", 0.6667, 0.6667, 0.4755], ["C", 0.8333, 0.0, 0.4755], ["C", 0.6667, 0.1667, 0.4755], ["C", 0.8333, 0.5, 0.4755], ["C", 0.0, 0.8333, 0.4755], ["C", 0.0, 0.3333, 0.4755], ["Si", 0.1667, 0.6667, 0.4342], ["Si", 0.3333, 0.0, 0.4342], ["Si", 0.1667, 0.1667, 0.4342], ["Si", 0.3333, 0.5, 0.4342], ["Si", 0.5, 0.8333, 0.4342], ["Si", 0.5, 0.3333, 0.4342], ["Si", 0.6667, 0.6667, 0.4342], ["Si", 0.8333, 0.0, 0.4342], ["Si", 0.6667, 0.1667, 0.4342], ["Si", 0.8333, 0.5, 0.4342], ["Si", 0.0, 0.8333, 0.4342], ["Si", 0.0, 0.3333, 0.4342], ["C", 1.0, 0.5, 0.4206], ["C", 0.1667, 0.8333, 0.4206], ["C", 0.0, 0.0, 0.4206], ["C", 0.1667, 0.3333, 0.4206], ["C", 0.3333, 0.6667, 0.4206], ["C", 0.3333, 0.1667, 0.4206], ["C", 0.5, 0.5, 0.4206], ["C", 0.6667, 0.8333, 0.4206], ["C", 0.5, 1.0, 0.4206], ["C", 0.6667, 0.3333, 0.4206], ["C", 0.8333, 0.6667, 0.4206], ["C", 0.8333, 0.1667, 0.4206], ["Si", 1.0, 0.5, 0.3791], ["Si", 0.1667, 0.8333, 0.3791], ["Si", 0.0, 0.0, 0.3791], ["Si", 0.1667, 0.3333, 0.3791], ["Si", 0.3333, 0.6667, 0.3791], ["Si", 0.3333, 0.1667, 0.3791], ["Si", 0.5, 0.5, 0.3791], ["Si", 0.6667, 0.8333, 0.3791], ["Si", 0.5, 1.0, 0.3791], ["Si", 0.6667, 0.3333, 0.3791], ["Si", 0.8333, 0.6667, 0.3791], ["Si", 0.8333, 0.1667, 0.3791], ["C", 0.1667, 0.6667, 0.3653], ["C", 0.3333, 0.0, 0.3653], ["C", 0.1667, 0.1667, 0.3653], ["C", 0.3333, 0.5, 0.3653], ["C", 0.5, 0.8333, 0.3653], ["C", 0.5, 0.3333, 0.3653], ["C", 0.6667, 0.6667, 0.3653], ["C", 0.8333, 0.0, 0.3653], ["C", 0.6667, 0.1667, 0.3653], ["C", 0.8333, 0.5, 0.3653], ["C", 0.0, 0.8333, 0.3653], ["C", 0.0, 0.3333, 0.3653], ["H", 0.1667, 0.6667, 0.3419], ["H", 0.3333, 0.0, 0.3419], ["H", 0.1667, 0.1667, 0.3419], ["H", 0.3333, 0.5, 0.3419], ["H", 0.5, 0.8333, 0.3419], ["H", 0.5, 0.3333, 0.3419], ["H", 0.6667, 0.6667, 0.3419], ["H", 0.8333, 0.0, 0.3419], ["H", 0.6667, 0.1667, 0.3419], ["H", 0.8333, 0.5, 0.3419], ["H", 0.0, 0.8333, 0.3419], ["H", 0.0, 0.3333, 0.3419], ["Si", 0.9974, 0.5004, 0.0006], ["Si", 0.167, 0.839, 0.9985], ["Si", 0.002, 0.0035, 0.0003], ["Si", 0.1693, 0.3348, 0.998], ["Si", 0.3366, 0.6718, 0.9984], ["Si", 0.3452, 0.1748, 0.0009], ["Si", 0.502, 0.5023, 0.0002], ["Si", 0.6692, 0.8355, 0.002], ["Si", 0.5063, 0.0111, 0.9979], ["Si", 0.671, 0.3415, 0.0041], ["Si", 0.838, 0.6701, 0.999], ["Si", 0.8336, 0.1649, 0.9991], ["C", 0.1682, 0.6699, 0.0118], ["C", 0.3367, 0.0027, 0.0128], ["C", 0.1724, 0.1702, 0.0129], ["C", 0.3342, 0.5035, 0.0128], ["C", 0.5016, 0.8399, 0.0128], ["C", 0.5035, 0.3397, 0.0157], ["C", 0.6703, 0.668, 0.0138], ["C", 0.8354, 0.0022, 0.0144], ["C", 0.6703, 0.171, 0.0138], ["C", 0.8375, 0.5068, 0.0153], ["C", 0.0012, 0.836, 0.0134], ["C", 0.0014, 0.3338, 0.0127], ["Si", 0.1673, 0.6673, 0.0543], ["Si", 0.3339, 0.0, 0.0546], ["Si", 0.1678, 0.1675, 0.0547], ["Si", 0.333, 0.5005, 0.0545], ["Si", 0.4997, 0.8348, 0.0546], ["Si", 0.5, 0.3345, 0.0561], ["Si", 0.6677, 0.6666, 0.0551], ["Si", 0.8338, 0.0006, 0.0553], ["Si", 0.6671, 0.1665, 0.0552], ["Si", 0.8343, 0.5017, 0.0559], ["Si", 0.9999, 0.8335, 0.0548], ["Si", 0.0003, 0.3332, 0.0545], ["C", 0.1667, 0.5, 0.0687], ["C", 0.3333, 0.8333, 0.0687], ["C", 0.1667, 1.0, 0.0687], ["C", 0.3333, 0.3333, 0.0687], ["C", 0.5, 0.6667, 0.0687], ["C", 0.5, 0.1667, 0.0687], ["C", 0.6667, 0.5, 0.0687], ["C", 0.8333, 0.8333, 0.0687], ["C", 0.6667, 1.0, 0.0687], ["C", 0.8333, 0.3333, 0.0687], ["C", 0.0, 0.6667, 0.0687], ["C", 0.0, 0.1667, 0.0687], ["Si", 0.1667, 0.5, 0.1102], ["Si", 0.3333, 0.8333, 0.1102], ["Si", 0.1667, 1.0, 0.1102], ["Si", 0.3333, 0.3333, 0.1102], ["Si", 0.5, 0.6667, 0.1102], ["Si", 0.5, 0.1667, 0.1102], ["Si", 0.6667, 0.5, 0.1102], ["Si", 0.8333, 0.8333, 0.1102], ["Si", 0.6667, 1.0, 0.1102], ["Si", 0.8333, 0.3333, 0.1102], ["Si", 0.0, 0.6667, 0.1102], ["Si", 0.0, 0.1667, 0.1102], ["C", 0.1667, 0.6667, 0.1239], ["C", 0.3333, 0.0, 0.1239], ["C", 0.1667, 0.1667, 0.1239], ["C", 0.3333, 0.5, 0.1239], ["C", 0.5, 0.8333, 0.1239], ["C", 0.5, 0.3333, 0.1239], ["C", 0.6667, 0.6667, 0.1239], ["C", 0.8333, 0.0, 0.1239], ["C", 0.6667, 0.1667, 0.1239], ["C", 0.8333, 0.5, 0.1239], ["C", 0.0, 0.8333, 0.1239], ["C", 0.0, 0.3333, 0.1239], ["Si", 0.1667, 0.6667, 0.1652], ["Si", 0.3333, 0.0, 0.1652], ["Si", 0.1667, 0.1667, 0.1652], ["Si", 0.3333, 0.5, 0.1652], ["Si", 0.5, 0.8333, 0.1652], ["Si", 0.5, 0.3333, 0.1652], ["Si", 0.6667, 0.6667, 0.1652], ["Si", 0.8333, 0.0, 0.1652], ["Si", 0.6667, 0.1667, 0.1652], ["Si", 0.8333, 0.5, 0.1652], ["Si", 0.0, 0.8333, 0.1652], ["Si", 0.0, 0.3333, 0.1652], ["C", 1.0, 0.5, 0.1789], ["C", 0.1667, 0.8333, 0.1789], ["C", 0.0, 0.0, 0.1789], ["C", 0.1667, 0.3333, 0.1789], ["C", 0.3333, 0.6667, 0.1789], ["C", 0.3333, 0.1667, 0.1789], ["C", 0.5, 0.5, 0.1789], ["C", 0.6667, 0.8333, 0.1789], ["C", 0.5, 1.0, 0.1789], ["C", 0.6667, 0.3333, 0.1789], ["C", 0.8333, 0.6667, 0.1789], ["C", 0.8333, 0.1667, 0.1789], ["Si", 1.0, 0.5, 0.2203], ["Si", 0.1667, 0.8333, 0.2203], ["Si", 0.0, 0.0, 0.2203], ["Si", 0.1667, 0.3333, 0.2203], ["Si", 0.3333, 0.6667, 0.2203], ["Si", 0.3333, 0.1667, 0.2203], ["Si", 0.5, 0.5, 0.2203], ["Si", 0.6667, 0.8333, 0.2203], ["Si", 0.5, 1.0, 0.2203], ["Si", 0.6667, 0.3333, 0.2203], ["Si", 0.8333, 0.6667, 0.2203], ["Si", 0.8333, 0.1667, 0.2203], ["C", 0.1667, 0.6667, 0.2341], ["C", 0.3333, 0.0, 0.2341], ["C", 0.1667, 0.1667, 0.2341], ["C", 0.3333, 0.5, 0.2341], ["C", 0.5, 0.8333, 0.2341], ["C", 0.5, 0.3333, 0.2341], ["C", 0.6667, 0.6667, 0.2341], ["C", 0.8333, 0.0, 0.2341], ["C", 0.6667, 0.1667, 0.2341], ["C", 0.8333, 0.5, 0.2341], ["C", 0.0, 0.8333, 0.2341], ["C", 0.0, 0.3333, 0.2341], ["H", 0.1667, 0.6667, 0.2575], ["H", 0.3333, 0.0, 0.2575], ["H", 0.1667, 0.1667, 0.2575], ["H", 0.3333, 0.5, 0.2575], ["H", 0.5, 0.8333, 0.2575], ["H", 0.5, 0.3333, 0.2575], ["H", 0.6667, 0.6667, 0.2575], ["H", 0.8333, 0.0, 0.2575], ["H", 0.6667, 0.1667, 0.2575], ["H", 0.8333, 0.5, 0.2575], ["H", 0.0, 0.8333, 0.2575], ["H", 0.0, 0.3333, 0.2575], ["Al", 0.4881, 0.0824, 0.8285], ["O", 0.8146, 0.6498, 0.6344], ["O", 0.6107, 0.0219, 0.834], ["O", 0.173, 0.8371, 0.6379], ["O", 0.1089, 0.471, 0.8913], ["Al", 0.0987, 0.9407, 0.7209], ["Al", 0.1444, 0.6484, 0.8889], ["O", 0.1601, 0.8469, 0.9629], ["O", 0.8943, 0.1057, 0.7961], ["O", 0.8621, 0.3488, 0.7956], ["O", 0.6592, 0.8202, 0.9663], ["O", 0.1906, 0.834, 0.7099], ["La", 0.8157, 0.9496, 0.9274], ["O", 0.3389, 0.7271, 0.874], ["O", 0.3621, 0.6855, 0.7268], ["La", 0.4479, 0.9022, 0.9153], ["La", 0.6898, 0.1233, 0.7635], ["O", 0.4301, 0.4723, 0.7096], ["O", 0.0831, 0.6781, 0.854], ["O", 0.7451, 0.5923, 0.8535], ["O", 0.3054, 0.9388, 0.8353], ["O", 0.632, 0.7487, 0.6922], ["La", 0.9841, 0.3304, 0.9313], ["La", 0.6021, 0.5258, 0.7891], ["O", 0.1376, 0.3627, 0.8115], ["Al", 0.661, 0.4917, 0.6492], ["O", 0.7377, 0.7985, 0.7917], ["O", 0.0868, 0.5441, 0.6991], ["O", 0.5596, 0.7328, 0.9148], ["O", 0.3534, 0.6781, 0.6359], ["O", 0.9569, 0.8453, 0.6941], ["Al", 0.9456, 0.2717, 0.8145], ["La", 0.1423, 0.1787, 0.7709], ["Al", 0.9845, 0.322, 0.649], ["O", 0.9615, 0.9468, 0.7464], ["Al", 0.0161, 0.3715, 0.7149], ["O", 0.4973, 0.1162, 0.7905], ["La", 0.9957, 0.6771, 0.6707], ["O", 0.0368, 0.1775, 0.9059], ["O", 0.8386, 0.1661, 0.6344], ["Al", 0.5083, 0.6632, 0.9498], ["O", 0.6712, 0.9147, 0.74], ["Al", 0.7729, 0.8316, 0.7535], ["O", 0.9904, 0.8829, 0.9135], ["O", 0.3859, 0.5346, 0.7728], ["Al", 0.8585, 0.9405, 0.8141], ["O", 0.8264, 0.147, 0.9636], ["O", 0.0308, 0.9528, 0.814], ["Al", 0.5378, 0.8129, 0.7132], ["Al", 0.5011, 0.8365, 0.6489], ["Al", 0.2989, 0.5378, 0.8047], ["O", 0.52, 0.0437, 0.9616], ["Al", 0.7477, 0.059, 0.8592], ["O", 0.8723, 0.3421, 0.7384], ["Al", 0.4047, 0.1308, 0.7592], ["O", 0.8945, 0.2406, 0.8514], ["O", 0.4188, 0.5279, 0.8299], ["O", 0.9692, 0.4912, 0.9651], ["O", 0.3363, 0.1723, 0.6381], ["O", 0.7155, 0.3435, 0.9188], ["Al", 0.4238, 0.2333, 0.88], ["O", 0.1643, 0.325, 0.9623], ["Al", 0.2764, 0.7642, 0.8418], ["La", 0.1956, 0.1306, 0.9326], ["Al", 0.1936, 0.6823, 0.7242], ["O", 0.661, 0.8466, 0.6347], ["La", 0.8523, 0.9642, 0.6724], ["O", 0.3939, 0.2853, 0.7684], ["La", 0.2758, 0.3059, 0.6727], ["O", 0.5039, 0.5116, 0.9644], ["O", 0.5078, 0.1151, 0.7311], ["O", 0.2335, 0.1297, 0.8737], ["La", 0.3841, 0.0369, 0.6784], ["O", 0.5007, 0.8976, 0.6848], ["O", 0.8104, 0.9322, 0.8516], ["O", 0.7016, 0.5172, 0.6858], ["O", 0.1483, 0.3391, 0.6343], ["O", 0.6907, 0.0355, 0.8959], ["O", 0.6723, 0.3586, 0.9685], ["O", 0.5019, 0.4881, 0.6364], ["La", 0.0613, 0.8958, 0.8643], ["O", 0.9997, 0.0032, 0.6356], ["La", 0.188, 0.3307, 0.8661], ["O", 0.9887, 0.48, 0.6357], ["Al", 0.9188, 0.4766, 0.7666], ["O", 0.4944, 0.9888, 0.6343], ["O", 0.1554, 0.3621, 0.7345], ["Al", 0.5481, 0.218, 0.9439], ["O", 0.0976, 0.6171, 0.757], ["O", 0.8503, 0.6609, 0.9621], ["O", 0.6778, 0.6466, 0.743], ["O", 0.8585, 0.5914, 0.7803], ["O", 0.6627, 0.3402, 0.6352], ["Al", 0.8191, 0.4923, 0.9445], ["Al", 0.6207, 0.5914, 0.707], ["O", 0.2672, 0.6821, 0.809], ["La", 0.096, 0.7927, 0.7901], ["O", 0.2166, 0.1071, 0.7019], ["Al", 0.0425, 0.7697, 0.9325], ["O", 0.9886, 0.259, 0.6845], ["O", 0.435, 0.1427, 0.9122], ["O", 0.1965, 0.8126, 0.9077], ["O", 0.9486, 0.5936, 0.9141], ["O", 0.2157, 0.994, 0.7577], ["O", 0.3835, 0.1949, 0.9657], ["Al", 0.336, 0.5088, 0.7365], ["O", 0.9977, 0.0041, 0.9649], ["La", 0.7995, 0.4326, 0.8685], ["La", 0.5721, 0.6459, 0.8677], ["O", 0.3588, 0.6809, 0.962], ["O", 0.4271, 0.3999, 0.886], ["O", 0.5393, 0.2353, 0.8522]]}, "structure_after_r2scan": {"lattice_angstrom": [[9.228, 5.328, 0.0], [-9.228, 5.328, 0.0], [0.0, 0.0, 45.716]], "sites_fractional": [["Si", 0.9957, 0.4952, 0.5991], ["Si", 0.1659, 0.832, 0.602], ["Si", 0.999, 0.999, 0.6002], ["Si", 0.1625, 0.3314, 0.5981], ["Si", 0.3317, 0.6642, 0.6], ["Si", 0.3326, 0.1657, 0.6018], ["Si", 0.4956, 0.4954, 0.5998], ["Si", 0.665, 0.833, 0.5983], ["Si", 0.4963, 0.9978, 0.5986], ["Si", 0.6639, 0.33, 0.5992], ["Si", 0.8299, 0.6641, 0.5984], ["Si", 0.8285, 0.1607, 0.5984], ["C", 0.1642, 0.6643, 0.5871], ["C", 0.3299, 0.9989, 0.5867], ["C", 0.1665, 0.1657, 0.5866], ["C", 0.3311, 0.4978, 0.5862], ["C", 0.4974, 0.8314, 0.585], ["C", 0.4971, 0.3304, 0.5858], ["C", 0.6626, 0.6643, 0.5859], ["C", 0.8323, 0.9972, 0.5852], ["C", 0.6637, 0.164, 0.5857], ["C", 0.8315, 0.4978, 0.5854], ["C", 0.9991, 0.8315, 0.5868], ["C", 0.9959, 0.3299, 0.5849], ["Si", 0.1662, 0.6665, 0.5451], ["Si", 0.3322, 0.9999, 0.545], ["Si", 0.167, 0.1663, 0.5448], ["Si", 0.3333, 0.4997, 0.5445], ["Si", 0.4994, 0.8329, 0.5442], ["Si", 0.499, 0.3323, 0.5447], ["Si", 0.6657, 0.6661, 0.5444], ["Si", 0.8333, 0.9994, 0.5442], ["Si", 0.666, 0.1663, 0.5443], ["Si", 0.8332, 0.4996, 0.5443], ["Si", 0.0002, 0.833, 0.545], ["Si", 0.9991, 0.3327, 0.544], ["C", 0.1667, 0.5, 0.5307], ["C", 0.3333, 0.8333, 0.5307], ["C", 0.1667, 1.0, 0.5307], ["C", 0.3333, 0.3333, 0.5307], ["C", 0.5, 0.6667, 0.5307], ["C", 0.5, 0.1667, 0.5307], ["C", 0.6667, 0.5, 0.5307], ["C", 0.8333, 0.8333, 0.5307], ["C", 0.6667, 1.0, 0.5307], ["C", 0.8333, 0.3333, 0.5307], ["C", 0.0, 0.6667, 0.5307], ["C", 0.0, 0.1667, 0.5307], ["Si", 0.1667, 0.5, 0.4893], ["Si", 0.3333, 0.8333, 0.4893], ["Si", 0.1667, 1.0, 0.4893], ["Si", 0.3333, 0.3333, 0.4893], ["Si", 0.5, 0.6667, 0.4893], ["Si", 0.5, 0.1667, 0.4893], ["Si", 0.6667, 0.5, 0.4893], ["Si", 0.8333, 0.8333, 0.4893], ["Si", 0.6667, 1.0, 0.4893], ["Si", 0.8333, 0.3333, 0.4893], ["Si", 0.0, 0.6667, 0.4893], ["Si", 0.0, 0.1667, 0.4893], ["C", 0.1667, 0.6667, 0.4755], ["C", 0.3333, 0.0, 0.4755], ["C", 0.1667, 0.1667, 0.4755], ["C", 0.3333, 0.5, 0.4755], ["C", 0.5, 0.8333, 0.4755], ["C", 0.5, 0.3333, 0.4755], ["C", 0.6667, 0.6667, 0.4755], ["C", 0.8333, 0.0, 0.4755], ["C", 0.6667, 0.1667, 0.4755], ["C", 0.8333, 0.5, 0.4755], ["C", 0.0, 0.8333, 0.4755], ["C", 0.0, 0.3333, 0.4755], ["Si", 0.1667, 0.6667, 0.4342], ["Si", 0.3333, 0.0, 0.4342], ["Si", 0.1667, 0.1667, 0.4342], ["Si", 0.3333, 0.5, 0.4342], ["Si", 0.5, 0.8333, 0.4342], ["Si", 0.5, 0.3333, 0.4342], ["Si", 0.6667, 0.6667, 0.4342], ["Si", 0.8333, 0.0, 0.4342], ["Si", 0.6667, 0.1667, 0.4342], ["Si", 0.8333, 0.5, 0.4342], ["Si", 0.0, 0.8333, 0.4342], ["Si", 0.0, 0.3333, 0.4342], ["C", 1.0, 0.5, 0.4206], ["C", 0.1667, 0.8333, 0.4206], ["C", 0.0, 0.0, 0.4206], ["C", 0.1667, 0.3333, 0.4206], ["C", 0.3333, 0.6667, 0.4206], ["C", 0.3333, 0.1667, 0.4206], ["C", 0.5, 0.5, 0.4206], ["C", 0.6667, 0.8333, 0.4206], ["C", 0.5, 1.0, 0.4206], ["C", 0.6667, 0.3333, 0.4206], ["C", 0.8333, 0.6667, 0.4206], ["C", 0.8333, 0.1667, 0.4206], ["Si", 1.0, 0.5, 0.3791], ["Si", 0.1667, 0.8333, 0.3791], ["Si", 0.0, 0.0, 0.3791], ["Si", 0.1667, 0.3333, 0.3791], ["Si", 0.3333, 0.6667, 0.3791], ["Si", 0.3333, 0.1667, 0.3791], ["Si", 0.5, 0.5, 0.3791], ["Si", 0.6667, 0.8333, 0.3791], ["Si", 0.5, 1.0, 0.3791], ["Si", 0.6667, 0.3333, 0.3791], ["Si", 0.8333, 0.6667, 0.3791], ["Si", 0.8333, 0.1667, 0.3791], ["C", 0.1667, 0.6667, 0.3653], ["C", 0.3333, 0.0, 0.3653], ["C", 0.1667, 0.1667, 0.3653], ["C", 0.3333, 0.5, 0.3653], ["C", 0.5, 0.8333, 0.3653], ["C", 0.5, 0.3333, 0.3653], ["C", 0.6667, 0.6667, 0.3653], ["C", 0.8333, 0.0, 0.3653], ["C", 0.6667, 0.1667, 0.3653], ["C", 0.8333, 0.5, 0.3653], ["C", 0.0, 0.8333, 0.3653], ["C", 0.0, 0.3333, 0.3653], ["H", 0.1667, 0.6667, 0.3419], ["H", 0.3333, 0.0, 0.3419], ["H", 0.1667, 0.1667, 0.3419], ["H", 0.3333, 0.5, 0.3419], ["H", 0.5, 0.8333, 0.3419], ["H", 0.5, 0.3333, 0.3419], ["H", 0.6667, 0.6667, 0.3419], ["H", 0.8333, 0.0, 0.3419], ["H", 0.6667, 0.1667, 0.3419], ["H", 0.8333, 0.5, 0.3419], ["H", 0.0, 0.8333, 0.3419], ["H", 0.0, 0.3333, 0.3419], ["Si", 0.9957, 0.4998, 0.0008], ["Si", 0.1656, 0.8375, 0.9983], ["Si", 0.0001, 0.0013, 0.0002], ["Si", 0.1742, 0.3328, 0.9994], ["Si", 0.3354, 0.669, 0.9987], ["Si", 0.3439, 0.1724, 0.0007], ["Si", 0.5031, 0.5015, 0.0003], ["Si", 0.6681, 0.8341, 0.0018], ["Si", 0.5049, 0.0083, 0.9978], ["Si", 0.6694, 0.3378, 0.0037], ["Si", 0.8371, 0.6679, 0.9989], ["Si", 0.834, 0.1651, 0.9987], ["C", 0.1673, 0.6687, 0.0116], ["C", 0.3356, 0.0006, 0.0127], ["C", 0.1715, 0.1666, 0.0134], ["C", 0.3358, 0.5029, 0.0134], ["C", 0.5006, 0.8379, 0.0127], ["C", 0.503, 0.3376, 0.0154], ["C", 0.6708, 0.6677, 0.0137], ["C", 0.8341, 0.0013, 0.014], ["C", 0.6699, 0.1689, 0.0137], ["C", 0.8351, 0.5041, 0.0153], ["C", 0.0002, 0.8343, 0.0133], ["C", 0.0033, 0.3339, 0.0122], ["Si", 0.1671, 0.6671, 0.0543], ["Si", 0.3335, 0.9995, 0.0545], ["Si", 0.1677, 0.1664, 0.0548], ["Si", 0.3335, 0.5005, 0.0548], ["Si", 0.4995, 0.8345, 0.0546], ["Si", 0.4999, 0.3342, 0.0559], ["Si", 0.668, 0.6665, 0.055], ["Si", 0.8333, 0.0003, 0.0551], ["Si", 0.667, 0.166, 0.055], ["Si", 0.8336, 0.5013, 0.0558], ["Si", 0.9996, 0.833, 0.0547], ["Si", 0.0005, 0.3331, 0.0544], ["C", 0.1667, 0.5, 0.0687], ["C", 0.3333, 0.8333, 0.0687], ["C", 0.1667, 1.0, 0.0687], ["C", 0.3333, 0.3333, 0.0687], ["C", 0.5, 0.6667, 0.0687], ["C", 0.5, 0.1667, 0.0687], ["C", 0.6667, 0.5, 0.0687], ["C", 0.8333, 0.8333, 0.0687], ["C", 0.6667, 1.0, 0.0687], ["C", 0.8333, 0.3333, 0.0687], ["C", 0.0, 0.6667, 0.0687], ["C", 0.0, 0.1667, 0.0687], ["Si", 0.1667, 0.5, 0.1102], ["Si", 0.3333, 0.8333, 0.1102], ["Si", 0.1667, 1.0, 0.1102], ["Si", 0.3333, 0.3333, 0.1102], ["Si", 0.5, 0.6667, 0.1102], ["Si", 0.5, 0.1667, 0.1102], ["Si", 0.6667, 0.5, 0.1102], ["Si", 0.8333, 0.8333, 0.1102], ["Si", 0.6667, 1.0, 0.1102], ["Si", 0.8333, 0.3333, 0.1102], ["Si", 0.0, 0.6667, 0.1102], ["Si", 0.0, 0.1667, 0.1102], ["C", 0.1667, 0.6667, 0.1239], ["C", 0.3333, 0.0, 0.1239], ["C", 0.1667, 0.1667, 0.1239], ["C", 0.3333, 0.5, 0.1239], ["C", 0.5, 0.8333, 0.1239], ["C", 0.5, 0.3333, 0.1239], ["C", 0.6667, 0.6667, 0.1239], ["C", 0.8333, 0.0, 0.1239], ["C", 0.6667, 0.1667, 0.1239], ["C", 0.8333, 0.5, 0.1239], ["C", 0.0, 0.8333, 0.1239], ["C", 0.0, 0.3333, 0.1239], ["Si", 0.1667, 0.6667, 0.1652], ["Si", 0.3333, 0.0, 0.1652], ["Si", 0.1667, 0.1667, 0.1652], ["Si", 0.3333, 0.5, 0.1652], ["Si", 0.5, 0.8333, 0.1652], ["Si", 0.5, 0.3333, 0.1652], ["Si", 0.6667, 0.6667, 0.1652], ["Si", 0.8333, 0.0, 0.1652], ["Si", 0.6667, 0.1667, 0.1652], ["Si", 0.8333, 0.5, 0.1652], ["Si", 0.0, 0.8333, 0.1652], ["Si", 0.0, 0.3333, 0.1652], ["C", 1.0, 0.5, 0.1789], ["C", 0.1667, 0.8333, 0.1789], ["C", 0.0, 0.0, 0.1789], ["C", 0.1667, 0.3333, 0.1789], ["C", 0.3333, 0.6667, 0.1789], ["C", 0.3333, 0.1667, 0.1789], ["C", 0.5, 0.5, 0.1789], ["C", 0.6667, 0.8333, 0.1789], ["C", 0.5, 1.0, 0.1789], ["C", 0.6667, 0.3333, 0.1789], ["C", 0.8333, 0.6667, 0.1789], ["C", 0.8333, 0.1667, 0.1789], ["Si", 1.0, 0.5, 0.2203], ["Si", 0.1667, 0.8333, 0.2203], ["Si", 0.0, 0.0, 0.2203], ["Si", 0.1667, 0.3333, 0.2203], ["Si", 0.3333, 0.6667, 0.2203], ["Si", 0.3333, 0.1667, 0.2203], ["Si", 0.5, 0.5, 0.2203], ["Si", 0.6667, 0.8333, 0.2203], ["Si", 0.5, 1.0, 0.2203], ["Si", 0.6667, 0.3333, 0.2203], ["Si", 0.8333, 0.6667, 0.2203], ["Si", 0.8333, 0.1667, 0.2203], ["C", 0.1667, 0.6667, 0.2341], ["C", 0.3333, 0.0, 0.2341], ["C", 0.1667, 0.1667, 0.2341], ["C", 0.3333, 0.5, 0.2341], ["C", 0.5, 0.8333, 0.2341], ["C", 0.5, 0.3333, 0.2341], ["C", 0.6667, 0.6667, 0.2341], ["C", 0.8333, 0.0, 0.2341], ["C", 0.6667, 0.1667, 0.2341], ["C", 0.8333, 0.5, 0.2341], ["C", 0.0, 0.8333, 0.2341], ["C", 0.0, 0.3333, 0.2341], ["H", 0.1667, 0.6667, 0.2575], ["H", 0.3333, 0.0, 0.2575], ["H", 0.1667, 0.1667, 0.2575], ["H", 0.3333, 0.5, 0.2575], ["H", 0.5, 0.8333, 0.2575], ["H", 0.5, 0.3333, 0.2575], ["H", 0.6667, 0.6667, 0.2575], ["H", 0.8333, 0.0, 0.2575], ["H", 0.6667, 0.1667, 0.2575], ["H", 0.8333, 0.5, 0.2575], ["H", 0.0, 0.8333, 0.2575], ["H", 0.0, 0.3333, 0.2575], ["Al", 0.4694, 0.0585, 0.8275], ["O", 0.8118, 0.6463, 0.6344], ["O", 0.5881, 0.9946, 0.8335], ["O", 0.1673, 0.8305, 0.638], ["O", 0.0875, 0.4573, 0.8903], ["Al", 0.0906, 0.9264, 0.7206], ["Al", 0.1174, 0.6352, 0.8898], ["O", 0.1539, 0.844, 0.9625], ["O", 0.8752, 0.0838, 0.7953], ["O", 0.8477, 0.3293, 0.794], ["O", 0.6553, 0.8189, 0.966], ["O", 0.1824, 0.8193, 0.709], ["La", 0.8081, 0.9587, 0.9272], ["O", 0.3157, 0.7138, 0.8752], ["O", 0.3545, 0.6702, 0.727], ["La", 0.4284, 0.8866, 0.9153], ["La", 0.6764, 0.1079, 0.7615], ["O", 0.4217, 0.4566, 0.7103], ["O", 0.061, 0.6637, 0.8541], ["O", 0.7122, 0.5532, 0.8491], ["O", 0.2851, 0.9177, 0.8339], ["O", 0.6233, 0.7327, 0.6917], ["La", 0.024, 0.3502, 0.9361], ["La", 0.5971, 0.5116, 0.7905], ["O", 0.1193, 0.3388, 0.811], ["Al", 0.657, 0.4871, 0.649], ["O", 0.7257, 0.7793, 0.7915], ["O", 0.0822, 0.5299, 0.6984], ["O", 0.5487, 0.7226, 0.9144], ["O", 0.3495, 0.6748, 0.6356], ["O", 0.9499, 0.8329, 0.6937], ["Al", 0.9273, 0.2499, 0.8134], ["La", 0.1288, 0.1592, 0.7713], ["Al", 0.983, 0.3162, 0.6489], ["O", 0.9511, 0.9303, 0.7462], ["Al", 0.0107, 0.3579, 0.7146], ["O", 0.4837, 0.0941, 0.7895], ["La", 0.9906, 0.6652, 0.6702], ["O", 0.0308, 0.1735, 0.9077], ["O", 0.8362, 0.1631, 0.6342], ["Al", 0.5067, 0.6602, 0.9499], ["O", 0.6631, 0.8993, 0.7393], ["Al", 0.7627, 0.8154, 0.7533], ["O", 0.9681, 0.8694, 0.9137], ["O", 0.3758, 0.5202, 0.7744], ["Al", 0.8431, 0.9223, 0.8139], ["O", 0.8334, 0.1558, 0.9628], ["O", 0.0162, 0.9367, 0.8139], ["Al", 0.5291, 0.7962, 0.7126], ["Al", 0.498, 0.8306, 0.6487], ["Al", 0.2795, 0.517, 0.8053], ["O", 0.5164, 0.0377, 0.9614], ["Al", 0.7258, 0.0365, 0.8584], ["O", 0.8634, 0.3271, 0.7369], ["Al", 0.3909, 0.1128, 0.7588], ["O", 0.872, 0.219, 0.8501], ["O", 0.3889, 0.509, 0.8331], ["O", 0.9643, 0.4913, 0.9653], ["O", 0.3348, 0.1686, 0.6382], ["O", 0.6928, 0.343, 0.9172], ["Al", 0.4081, 0.2138, 0.8795], ["O", 0.1842, 0.3226, 0.9637], ["Al", 0.2543, 0.7435, 0.8422], ["La", 0.1884, 0.1117, 0.9323], ["Al", 0.1865, 0.6683, 0.7236], ["O", 0.6587, 0.8429, 0.6346], ["La", 0.8478, 0.9539, 0.6722], ["O", 0.378, 0.2646, 0.7692], ["La", 0.2682, 0.2939, 0.6728], ["O", 0.508, 0.5122, 0.9646], ["O", 0.4948, 0.1011, 0.7303], ["O", 0.2173, 0.1125, 0.8735], ["La", 0.374, 0.0227, 0.6778], ["O", 0.4956, 0.8866, 0.6848], ["O", 0.7956, 0.9149, 0.8515], ["O", 0.6948, 0.5046, 0.6857], ["O", 0.1474, 0.3359, 0.6343], ["O", 0.668, 0.0191, 0.8948], ["O", 0.6698, 0.3483, 0.968], ["O", 0.4996, 0.4855, 0.6362], ["La", 0.044, 0.8807, 0.8646], ["O", 0.9982, 0.0025, 0.6357], ["La", 0.1694, 0.3148, 0.866], ["O", 0.9869, 0.4748, 0.6356], ["Al", 0.9082, 0.4592, 0.7655], ["O", 0.4925, 0.984, 0.6344], ["O", 0.1471, 0.3493, 0.7354], ["Al", 0.5394, 0.2099, 0.9433], ["O", 0.085, 0.6031, 0.7559], ["O", 0.8486, 0.6556, 0.9617], ["O", 0.6677, 0.631, 0.7431], ["O", 0.8446, 0.5706, 0.7798], ["O", 0.6629, 0.3389, 0.6348], ["Al", 0.8097, 0.4817, 0.9438], ["Al", 0.6124, 0.5763, 0.7071], ["O", 0.239, 0.6553, 0.8098], ["La", 0.0803, 0.7738, 0.7903], ["O", 0.2081, 0.0937, 0.7017], ["Al", 0.0231, 0.7599, 0.9337], ["O", 0.9867, 0.2472, 0.684], ["O", 0.4222, 0.1255, 0.912], ["O", 0.1766, 0.8062, 0.9074], ["O", 0.9406, 0.5839, 0.914], ["O", 0.2032, 0.9744, 0.7571], ["O", 0.3794, 0.1903, 0.9653], ["Al", 0.329, 0.4935, 0.7378], ["O", 0.9938, 0.0017, 0.9649], ["La", 0.781, 0.4049, 0.8678], ["La", 0.554, 0.6199, 0.8691], ["O", 0.3528, 0.6721, 0.9621], ["O", 0.4088, 0.3782, 0.8869], ["O", 0.5202, 0.2108, 0.8515]]}, "definitions": "The barrier for holes is the channel's valence edge less the insulator's, and that for electrons is the insulator's conduction edge less the channel's. By our own rule, the glass's valence edge passes over one filled level for every 20 anions, which in oxides usually puts it 0.2 to 0.7 eV under the highest, and with nitrogen can put it further. Its conduction edge passes over up to as many empty levels that are spread over fewer than ten atoms.", "run_times": ["r²SCAN and HSE06 on the channel's crystal (8 atoms): 8 s on 16 vCPUs (Intel Xeon).", "melt, quench and vibrations of the glass with PET-MAD, 6 runs (105 atoms): 1,071 to 1,302 s each on 4 vCPUs (Intel Xeon).", "r²SCAN relaxation of the glass in the DFT code, 6 runs (105 atoms): 210 to 512 s each on 16 vCPUs (AMD EPYC, Intel Xeon).", "levels of the glass in the DFT code, once with HSE06 and twice with dielectric-dependent PBE0, 6 runs (105 atoms): 208 to 375 s each on 16 vCPUs (AMD EPYC).", "melt and quench of the insulator on the channel with PET-MAD, 10 runs (280 atoms): 1,265 to 1,733 s each on 16 vCPUs (AMD EPYC).", "r²SCAN relaxation of the stack in the DFT code, 10 runs (376 atoms): 306 to 637 s each on 16 vCPUs (Intel Xeon)."]}